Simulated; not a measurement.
{"formula": "CuPdO2", "space_group": "Pmna", "property": "lattice thermal conductivity", "of": {"temperature_K": 600}, "method": {"name": "the phonons' Boltzmann equation with three-phonon, four-phonon and isotope scattering but none by spins, and wave-like tunnelling between branches, on forces from r²SCAN", "program": "Our DFT code, phono3py 4.13 and FourPhonon 1.3, with our own scripts for the force constants", "known_error": "In our test of r²SCAN near 300 K on 44 crystals that are bonded in three dimensions, it lay typically 13% above single crystals' measured values and 50% above polycrystals', and one in ten was off by a factor of 2. None of those was a metal or a magnet, or held hydrogen."}, "notes": ["The conductivity is a mean over directions, for the perfect lattice as it is at 0 K, whether or not that survives to this temperature.", "The force constants were fitted to the forces in 68 randomly displaced supercells, with Born charges found by perturbation theory in our DFT code with PBEsol+U, on the crystal as relaxed in that, with a U of 7 eV on Cu.", "The forces are those of the antiferromagnetic state that was calculated, at 0 K. Heat that the spins carry is left out, and so is their scattering of phonons. That scattering would lower the lattice's part, above all where the spins are disordered. In our test at 300 K, MnF₂, MnO and MnTe, and NiO and Fe₂O₃ with a U, came out at 0.7 to 1.4 times their measured conductivities, but Cr₂O₃ at 3.4 times.", "The strongest bonds set the cubic forces' share, which says little of a loosely held atom.", "The carriers' medians are weighted by the heat that each mode carries, and that of the free path needn't be the product of the other two. These medians follow whichever modes still carry the heat, so more scattering can raise them.", "Branches are counted from the lowest at each wavevector.", "The phonons' mesh has 1,521 wavevectors, and a listed mode's share of the heat is that of all its equivalent wavevectors together. The modes nearest Γ also stand for the longer waves that the mesh misses, so their shares, and those of the lowest frequencies, depend on the mesh. The four-phonon rates are sampled at random, so the lifetime and share of a mode that is scattered mostly that way can be far off.", "Tunnelling between branches is in the conductivity, and is left out of the shares of the heat and of the medians.", "The grains' walls are taken to scatter every phonon. The values by axis within one grain include tunnelling.", "The crystal is taken as perfectly ordered, and any mixing of its elements on one kind of site, as in a solid solution, would usually lower the conductivity, and greatly if their masses differ widely.", "The heat capacity and the diffusivity too are the vibrations' alone.", "Wavevectors q are in the reciprocal axes of the conventional cell.", "The remaining notes are on the crystal's structure and ground state.", "r²SCAN can choose the wrong magnetic order, or give one to a crystal that really has none."], "caution": "The crystal's structure or ground state is in some doubt; see the notes after the results.", "structure": {"cell": {"a": 5.247, "b": 4.184, "c": 4.214}, "sites": [["Cu", "2a", 0, 0, 0], ["Pd", "2c", 0.5, 0.5, 0], ["O", "4g", 0.25, 0.2333, 0.25]], "relaxed_in": "r²SCAN", "starting_structure": "a calculated one from the Materials Project"}, "values": {"conductivity_W_per_m_K": 25, "conductivity_by_axis_W_per_m_K": {"a": 24, "b": 24, "c": 26}, "isotopically_pure_conductivity_W_per_m_K": 25, "conductivity_in_100_nm_grains_W_per_m_K": 14, "conductivity_by_axis_within_one_100_nm_grain_W_per_m_K": {"a": 14, "b": 14, "c": 16}, "frequency_below_which_heat_is_carried_in_100_nm_grains_cm-1": {"50%": 97, "90%": 212}, "percent_of_heat_by_the_lowest_three_branches_in_100_nm_grains": 65, "lattice_thermal_diffusivity_mm2_per_s": 7.4, "isochoric_heat_capacity_MJ_per_m3_K": 3.34, "heat_carriers": {"median_free_path_nm": 69, "median_speed_km_per_s": 3.1, "median_lifetime_ps": 21, "percent_of_heat_capacity_that_carries_half_the_heat": 2.2}, "frequency_below_which_heat_is_carried_cm-1": {"50%": 75, "90%": 176}, "percent_of_heat_by_frequency_cm-1": {"0 to 25": 6, "25 to 50": 18, "50 to 75": 25, "75 to 100": 19, "100 to 125": 9, "125 to 150": 6, "150 to 175": 6, "175 to 200": 4, "200 to 225": 1, "225 to 250": 1, "over 250": 4}, "percent_of_heat_by_branch": {"1": 38, "2": 24, "3": 16, "4": 3, "5": 2, "6": 3, "7 to 24": 14}, "modes_that_carry_the_most_heat": [{"branch": 3, "at": "q = (1/9, 0, 0)", "equivalent_wavevectors": 2, "frequency_cm-1": 51, "speed_km_per_s": 7.1, "lifetime_ps": 59, "percent_of_heat": 1.5}, {"branch": 3, "at": "q = (1/9, 0, 1/13)", "equivalent_wavevectors": 4, "frequency_cm-1": 57, "speed_km_per_s": 6.5, "lifetime_ps": 42, "percent_of_heat": 1.4}, {"branch": 3, "at": "q = (1/9, 1/13, 1/13)", "equivalent_wavevectors": 8, "frequency_cm-1": 66, "speed_km_per_s": 5.9, "lifetime_ps": 28, "percent_of_heat": 1.4}, {"branch": 3, "at": "q = (1/9, 1/13, 0)", "equivalent_wavevectors": 4, "frequency_cm-1": 57, "speed_km_per_s": 6.5, "lifetime_ps": 40, "percent_of_heat": 1.3}, {"branch": 3, "at": "q = (0, 0, 1/13)", "equivalent_wavevectors": 2, "frequency_cm-1": 31, "speed_km_per_s": 5.0, "lifetime_ps": 120, "percent_of_heat": 1.2}, {"branch": 3, "at": "q = (0, 1/13, 0)", "equivalent_wavevectors": 2, "frequency_cm-1": 31, "speed_km_per_s": 5.0, "lifetime_ps": 110, "percent_of_heat": 1.1}, {"branch": 1, "at": "q = (1/9, 1/13, 1/13)", "equivalent_wavevectors": 8, "frequency_cm-1": 20, "speed_km_per_s": 2.1, "lifetime_ps": 170, "percent_of_heat": 1.0}, {"branch": 2, "at": "q = (1/9, 1/13, 1/13)", "equivalent_wavevectors": 8, "frequency_cm-1": 37, "speed_km_per_s": 3.3, "lifetime_ps": 61, "percent_of_heat": 0.9}], "heat_capacity_weighted_anharmonic_linewidth_percent_of_frequency": 1.4, "cubic_forces_at_classical_thermal_displacements_percent_of_harmonic": 22, "four_phonon_percent_of_heat_carrying_phonons_scattering": 19, "tunnelling_percent_of_conductivity": 1}, "ground_state": {"method": "r²SCAN", "program": "our DFT code", "energy_above_hull_meV_per_atom": 0, "magnetic_order": "antiferromagnetic"}, "notes_on_the_results": {"notes": ["The conductivity would be 28% higher without four-phonon scattering, and 1% lower in the relaxation-time approximation.", "Our own correction for the longest sound waves, which phono3py's mesh samples poorly, gives 7% of the conductivity.", "By the fitted force constants, the lowest optical mode at Γ is 114 cm⁻¹, with 68% of its kinetic energy on Cu and 32% on Pd; and the lowest mode of the waves that double the cell, at q = (1/2, 0, 0), is 58 cm⁻¹, with 48% of its kinetic energy on Pd, 27% on Cu and 24% on O. A mode can be low because its atoms are heavy, so these shares needn't show which atom is held most loosely.", "A separate calculation of its harmonic spectrum, by frozen waves, found no imaginary mode at its own wavevectors.", "The remaining notes are on the crystal's structure and ground state.", "Only estimates put some other structures of this formula higher, so one may still be lower. They rest partly on a stored DFT result in VASP's r²SCAN, shifted by a fit to the scale of our DFT code's r²SCAN, and partly on a structure that a learned potential relaxed, and DFT didn't.", "Without a U, the gap in r²SCAN of a compound with moments on an open d shell can be several times too narrow."]}, "run_times": {"this_property": ["Drawing of randomly displaced supercells: 2 s on 4 vCPUs (AMD EPYC).", "Our DFT code, r²SCAN single point, 72 runs (spin-polarised): from 15 s (48 atoms, 12 k-points) to 2.4 min (80 atoms, 3×3×3 k-mesh) on 16 vCPUs (AMD EPYC), summing to 45 min.", "Our DFT code, PBEsol+U single point, 6 runs (16 atoms, spin-polarised): from 8 s (36 k-points, light settings) to 35 s (256 k-points) on 4 vCPUs (AMD EPYC), summing to 1.8 min.", "Our DFT code, PBEsol+U search for the lowest filling of the orbitals, 2 runs (16 atoms, 18 k-points, spin-polarised, light settings): 6 to 11 s each on 4 vCPUs (AMD EPYC).", "Our DFT code, PBEsol+U relaxation (16 atoms, 48 k-points, spin-polarised, 5 steps): 21 s on 4 vCPUs (AMD EPYC).", "Our DFT code, PBEsol+U relaxation (16 atoms, 108 k-points, spin-polarised, 2 steps): 12 s on 16 vCPUs (AMD EPYC).", "Our DFT code, PBEsol+U single point with band energies, 2 runs (16 atoms, 210 k-points, spin-polarised): 15 s (bands at 32 k-points) and 21 s (bands at 138 k-points) on 16 vCPUs (AMD EPYC).", "Our DFT code, PBEsol+U single point with band energies (16 atoms, 210 k-points, bands at 17 k-points, spin-polarised): 29 s on 4 vCPUs (AMD EPYC).", "Our DFT code, PBEsol+U DFPT permittivity and Born charges with their ground state (16 atoms, 120 k-points, further k-points of its own for the field's response, spin-polarised): 43 s on 16 vCPUs (AMD EPYC).", "phono3py and FourPhonon, phonon Boltzmann transport with three-phonon scattering and randomly sampled four-phonon processes, after a fit of force constants to given forces (8 atoms, 1,521 three-phonon q-points): 5.8 min on 16 vCPUs (AMD EPYC).", "Together these used 14 vCPU-hours."]}}